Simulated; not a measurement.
{"formula": "La4ZnSi3", "space_group": "Pmm2", "property": "relaxed structure and formation energy", "method": {"name": "r²SCAN", "program": "dft", "known_error": "On alloys and other crystals with few anions or none in our tests, it missed measured formation enthalpies by 0.05 eV per atom and volumes by 1.5% on average. Its competing phases and elements may have used any of our builds. Put on one zero, their energies agreed within 0.13 meV per atom in nine of ten, but about one magnetic run in fifty ended in another state."}, "notes": ["A learned potential took the relaxation's first steps, and DFT finished it. No distortion of lower symmetry was looked for, except any that an order of spins or orbitals brings, so the crystal may be unstable against one.", "The hull is built from a list of measured and predicted phases of these elements, in the same method. Most of those were relaxed by a learned potential and then loosely by DFT, which in a few left the potential's cell as it was.", "The states at the Fermi level are averaged over about 0.1 eV.", "A label such as La1 counts that element's sites, in the structure's order.", "The formation energy is relative to double hcp La, hcp Zn and diamond Si.", "Our list of phases has no other structure of this formula, so none was compared.", "r²SCAN can give a metal moments that are too large, or that the real one lacks, and can choose the wrong order."], "caution": "Some of these results are doubtful; see the notes after them.", "structure": {"cell": {"a": 4.088, "b": 4.508, "c": 11.492}, "sites": [["La", "1a", 0, 0, 0], ["La", "1b", 0, 0.5, 0.4945], ["La", "1c", 0.5, 0, 0.2822], ["La", "1d", 0.5, 0.5, 0.7835], ["Zn", "1a", 0, 0, 0.7007], ["Si", "1b", 0, 0.5, 0.2056], ["Si", "1c", 0.5, 0, 0.5717], ["Si", "1d", 0.5, 0.5, 0.0766]], "relaxed_in": "r²SCAN", "before_relaxation": {"source": "a calculated one from the Alexandria database", "space_group": "Pmm2", "cell": {"a": 4.079, "b": 4.504, "c": 11.427}, "sites": [["La", "1a", 0, 0, 0], ["La", "1b", 0, 0.5, 0.4941], ["La", "1c", 0.5, 0, 0.2788], ["La", "1d", 0.5, 0.5, 0.7808], ["Zn", "1a", 0, 0, 0.7009], ["Si", "1b", 0, 0.5, 0.2052], ["Si", "1c", 0.5, 0, 0.5678], ["Si", "1d", 0.5, 0.5, 0.074]]}}, "values": {"formation_energy_eV_per_atom": -0.694, "energy_above_hull_meV_per_atom": 34, "cohesive_energy_eV_per_atom": 4.59, "band_gap_eV": 0.0, "states_at_fermi_level_per_eV_per_atom": 0.5, "unenhanced_sommerfeld_coefficient_mJ_per_K2_per_mol_of_atoms": 1.17, "density_g_per_cm3": 5.53, "volume_Å3_per_atom": 26.47, "magnetic_order": "antiferromagnetic", "kind_of_order_is_decided_in_this_method": false, "net_moment_μB_per_formula_unit": 0.0, "dimensions_of_bonding": 3, "is_polar": true, "nearest_neighbours_Å": {"Si–Si": 2.52, "Zn–Si": 2.52, "La–Si": 3.17, "La–Zn": 3.19}, "neighbours": {"La1": "6 Si (4 at 3.17 and 2 at 3.27 Å), 1 Zn at 3.44 Å and 6 La (2 at 3.83 and 4 at 3.93 Å)", "La2": "5 Si (4 at 3.17 and 1 at 3.32 Å), 2 Zn at 3.27 Å and 6 La at 3.90 Å", "La3": "7 Si (4 at 3.17, 2 at 3.27 and 1 at 3.33 Å) and 6 La (2 at 3.83 and 4 at 3.90 Å)", "La4": "4 Zn at 3.19 Å, 3 Si (2 at 3.32 and 1 at 3.37 Å) and 6 La (2 at 3.90 and 4 at 3.93 Å)", "Zn": "2 Si at 2.52 Å (108° apart) and 7 La (4 at 3.19, 2 at 3.27 and 1 at 3.44 Å)", "Si1 and Si3": "2 Si at 2.52 Å (108° apart) and 7 La at 3.17 to 3.37 Å", "Si2": "2 Zn at 2.52 Å (108° apart) and 7 La (4 at 3.17, 2 at 3.32 and 1 at 3.33 Å)"}, "lowest_mixture_of_other_formulas": [{"formula": "La4Si3", "space_group": "I-43d", "share_of_atoms": 0.583, "formation_energy_eV_per_atom": -0.762, "structure_is_by_analogy": true}, {"formula": "La3Zn2Si2", "space_group": "Immm", "share_of_atoms": 0.292, "formation_energy_eV_per_atom": -0.66, "structure_is_by_analogy": true}, {"formula": "LaZnSi", "space_group": "P6_3/mmc", "share_of_atoms": 0.125, "formation_energy_eV_per_atom": -0.723, "structure_is_by_analogy": true}], "energy_above_that_mixture_meV_per_atom": 34}, "notes_on_the_results": {"notes": ["The relaxed crystal is itself among the listed phases, one from Alexandria.", "The magnetic order is undecided, since the lowest states are too close to rank with confidence."]}, "run_times": {"relaxation_and_ground_state": ["The learned potential PET-MAD, first guess at the structure, which DFT may not use (8 atoms): 11 s on 4 vCPUs (AMD EPYC).", "r²SCAN single point, 6 runs (8 atoms): from 17 s (200 k-points, light settings) to 54 s (240 k-points, spin-polarised, light settings) on 4 vCPUs (AMD EPYC), summing to 4.2 min.", "r²SCAN single point, 9 runs (spin-polarised): from 27 s (16 atoms, 100 k-points, light settings) to 47 s (16 atoms, 252 k-points) on 16 vCPUs (AMD EPYC), summing to 5.2 min.", "r²SCAN relaxation, 3 runs (spin-polarised): from 32 s (8 atoms, 196 k-points, 5 steps) to 59 s (16 atoms, 98 k-points, 4 steps) on 16 vCPUs (AMD EPYC), summing to 2.1 min.", "r²SCAN relaxation (16 atoms, 98 k-points, spin-polarised, 4 steps): 15 min on 16 vCPUs (AMD EPYC).", "r²SCAN single point, 2 runs (16 atoms, 252 k-points, spin-polarised): 4.0 to 8.2 min each on 16 vCPUs (AMD EPYC).", "r²SCAN single point with band energies (16 atoms, 252 k-points, bands at 129 k-points, spin-polarised): 80 s on 16 vCPUs (AMD EPYC).", "Together these used 9.9 vCPU-hours."]}}